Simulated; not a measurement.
{"formula": "Ba4MnRuO8", "space_group": "Cmmm", "property": "a calculation that gave no result", "of": {"calculation": "a core-hole calculation", "settings": {"element": "Mn", "functional": "hse06"}}, "method": {"name": "a core-hole calculation in HSE06, for the crystal as relaxed in r²SCAN+U (U = 1.7 eV on Mn)", "program": "dft"}, "notes": ["The remaining notes are on the crystal's structure and ground state.", "r²SCAN+U can choose the wrong magnetic order, or give one to a crystal that really has none."], "caution": "The crystal's structure or ground state is in some doubt; see the notes after the results.", "structure": {"cell": {"a": 5.75, "b": 13.087, "c": 5.748}, "sites": [["Ba", "4i", 0, 0.3557, 0], ["Ba", "4j", 0, 0.1425, 0.5], ["Mn", "2a", 0, 0, 0], ["Ru", "2c", 0.5, 0, 0.5], ["O", "4i", 0, 0.1476, 0], ["O", "4j", 0, 0.3477, 0.5], ["O", "8o", 0.2593, 0, 0.2587]], "relaxed_in": "r²SCAN+U (U = 1.7 eV on Mn)", "starting_structure": "a guess, made by putting other elements into another crystal's structure, and relaxing or resizing it with learned potentials"}, "ground_state": {"method": "r²SCAN+U", "program": "dft", "energy_above_hull_meV_per_atom": 0, "magnetic_order": "antiferromagnetic", "kind_of_order_is_decided_in_this_method": false}, "notes_on_the_results": {"notes": ["The DFT code gave no binding energy, since with the hole the supercell's moments or occupations changed by more than it allows for a hole.", "The remaining notes are on the crystal's structure and ground state.", "The magnetic order is undecided, since the lowest states are too close to rank with confidence.", "The crystal has moments on Ru, which has no U, and in our tests on such compounds the gap in r²SCAN+U was typically a third of HSE06's.", "The ground state leaves out spin–orbit coupling, which is strong on Ru, and can change or remove the moments, and with them the order and any gap."]}, "run_times": {"this_calculation": ["HSE06 single point (28 atoms, 24 k-points, spin-polarised): 9.1 min on 16 vCPUs (AMD EPYC).", "PBEsol+U DFPT permittivity and Born charges with their ground state (28 atoms, 72 k-points, further k-points of its own for the field's response, spin-polarised): 2.4 min on 16 vCPUs (Intel Xeon).", "pydefect, image-charge correction: 1 s on 4 vCPUs (Intel Xeon).", "HSE06 ΔSCF core-level binding energy from a ground state and a core-hole run, with its final state rejected (112 atoms, 6 k-points, spin-polarised): 93 min on 32 vCPUs (AMD EPYC).", "Together these used 53 vCPU-hours."]}}